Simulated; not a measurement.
{"formula": "Cs2TlCu2Cl6", "space_group": "C2/m", "property": "orbital make-up of the electronic states", "method": {"name": "r²SCAN+U+rVV10 (U = 3 eV on Cu), with Löwdin's projections of the states", "program": "our DFT code", "known_error": "In our tests on eleven compounds of Cr to Ni, VASP's U, which acts on other orbitals than our DFT code's, gave the d states 1 to 9 points more of the valence edge, in one made the lowest empty state another band's, and moved the d states' centre up by up to 0.4 eV and the anion's p down by up to 0.6 in the five where those were compared, while another choice of orbitals often changes a share by 10 to 60% of itself."}, "notes": ["Our DFT code projects the states on free atoms' orbitals, made orthogonal by Löwdin's method, and our own script averages over energy, so counts and shares are approximate.", "A shell's centre is the mean energy of the middle 80% of its filled states, over all its element's atoms, and its marks are the means around their 10% and 90% points. Its count includes its share of the bonds, so a formally empty shell has one too.", "Energies are from the Fermi level, and states are counted down to −12 eV, or −17 for Cs 5p, Tl 6s, Tl 6p and Cl 3p. A shell may have gaps between its marks, so its centre is a mean and needn't be a level. Weight in a distant band can pull a mark far out, and the centre too.", "The U lowers the filled states of the shell that it acts on and raises the empty ones, so these figures depend on its size.", "Densities of states are of both spins, and are converged to about 5%, except beside narrow peaks and in dips. Those at the Fermi level are averaged over about 0.1 eV, so beside a steep edge they take in its tail.", "The empty d shell of Cs isn't projected on, though those of Ca, Sr and Ba are. So the other atoms' figures take in part of that weight, and can read up to about a fifth higher than they would beside one of those three.", "The rest of the states lies in shells that aren't named, such as most elements' outer s, or in no orbital, as between the atoms. Most metals' empty p shells aren't projected on, so their neighbours' counts and shares take in part of that weight.", "These states are calculated without spin–orbit coupling, which would split Cs 5p and Tl 6p."], "caution": "The crystal's structure or ground state is in some doubt; see the notes after the results.", "structure": {"cell": {"a": 13.27, "b": 7.464, "c": 7.497, "beta": 119.18}, "sites": [["Cs", "4i", 0.2319, 0, 0.7116], ["Tl", "2a", 0, 0, 0], ["Cu", "4i", 0.4359, 0, 0.3066], ["Cl", "4i", 0.2496, 0, 0.2093], ["Cl", "8j", 0.0314, 0.2596, 0.2929]], "relaxed_in": "r²SCAN+U+rVV10 (U = 3 eV on Cu)", "starting_structure": "a calculated one from the Alexandria database"}, "values": {"filled_shells": {"Cs 5p": {"electrons_per_atom": 6.0, "centre_eV": -7.83, "lower_mark_eV": -7.9, "upper_mark_eV": -7.7}, "Tl 6s": {"electrons_per_atom": 1.6, "centre_eV": -4.46, "lower_mark_eV": -7.4, "upper_mark_eV": -0.3}, "Tl 6p": {"electrons_per_atom": 1.1, "centre_eV": null, "lower_mark_eV": null, "upper_mark_eV": -1.9}, "Cu 3d": {"electrons_per_atom": 9.8, "centre_eV": -2.28, "lower_mark_eV": -4.0, "upper_mark_eV": -1.0}, "Cl 3p": {"electrons_per_atom": 5.6, "centre_eV": -3.16, "lower_mark_eV": -4.9, "upper_mark_eV": -1.3}}, "states_at_the_fermi_level_per_eV_per_atom": 0.26, "mean_states_per_eV_per_atom_in_ranges_from_the_fermi_level": {"−1.5 to 0 eV": 0.61, "−0.3 to 0 eV": 0.2, "0 to 0.3 eV": 0.27, "0 to 1.5 eV": 0.06}, "shares_at_the_fermi_level_percent": {"Cl 3p": 47, "Tl 6s": 30, "Cu 3d": 17, "the rest": 5}, "states_at_the_fermi_level_per_eV_per_atom_of_its_element": {"Tl 6s": 0.87, "Tl 6p": 0.007, "Cu 3d": 0.24, "Cl 3p": 0.22}}, "ground_state": {"method": "r²SCAN+U+rVV10", "program": "our DFT code", "energy_above_hull_meV_per_atom": 57, "magnetic_order": "none"}, "notes_on_the_results": {"notes": ["Part of Tl 6p lies far down, among the s bands, which pull its lower mark down to −15.5 eV, and can pull its centre too, which comes out at −7.27 eV, so neither is given as a value.", "Within 1.5 eV of the Fermi level the density of states, per eV and atom and averaged over about 0.1 eV, is highest (1.24) at −0.90 eV. It stays above half of that from −1.88 to −0.73 eV, which reaches beyond those 1.5 eV. Within 1.5 eV of the Fermi level it is lowest (0.000) at the upper end of that range.", "The remaining notes are on the crystal's structure and ground state.", "The crystal's relaxation moved far from the starting structure.", "The ground state's Fermi level lies about 0.4 eV below a gap of about 2.6 eV, with 1 hole between them for every 11 atoms.", "The crystal comes out as a metal with its U, which suits insulators: a U favours moments, and an order of charges or orbitals that would open a gap can be missed."]}, "run_times": {"this_property": ["Our DFT code, r²SCAN+U+rVV10 single point with density of states (11 atoms, 6×6×6 k-mesh, 1,440-point k-mesh for the density of states): 70 s on 16 vCPUs (Intel Xeon)."]}}